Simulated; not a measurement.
{"material": "amorphous Ti₀.₉Lu₀.₁O₁.₉₅ on monolayer MoSe₂", "family": "amorphous insulators on monolayer channels", "design": {"channel": "MoSe2", "host": "Ti", "guest": "Lu", "share": 0.1, "nitrogen": 0}, "what": "one periodic stack of amorphous Ti₀.₉Lu₀.₁O₁.₉₅ and monolayer MoSe₂, with two interfaces", "formula": "Lu4Mo12Ti37H8O84Se24", "method": "A stack is periodic, with one perfect trigonal prismatic sheet of 12 formula units between the two faces of a film of the insulator. The film was melted and quenched alone by the learned potential PET-MAD, with every mass set to 25 u, and four hydrogens on each face, which extra anions balance (two H₂O in an oxide). Restraints kept it within 21 Å, the anions apart, and each hydrogen on an anion near its face. That potential, with D3's dispersion, laid the sheet on the film and set the stack's height. Then r²SCAN+rVV10 relaxed its atoms for up to about eight steps at Γ, and r²SCAN at one other k-point lined up the sheet and the film's middle by the potentials at their atoms. The insulator's edges are medians over 6 cells of the glass alone, which PET-MAD quenched and r²SCAN relaxed. They are from PBE0 with 1/ε∞ of exact exchange, in one snapshot of PET-MAD's zero-point and 300 K vibrations. The sheet is cut from the 2H crystal, as r²SCAN+rVV10 relaxes that. Its edges are the free sheet's in HSE06, each moved as spin–orbit coupling moves r²SCAN's. The code is our DFT code, but for the crystal, the spin–orbit shifts and the glass's ε∞, which are VASP's.", "check_against_measurements": {"summary": "This method failed its check, against 20 barriers for holes by photoemission on MoS₂ and WS₂ of one or more layers. A change of insulator was 1.31 eV off (root mean square), where 0.5 was allowed and predicting no change gives 1.28. The values were 1.0 eV off, and the worst, one each of TiO₂ and ZnO, 2.5 eV. Three changes of channel on silica were 0.95 eV off, against 0.57. Six conduction edges by internal photoemission were from 0.4 eV too low to 1.4 eV too high. These figures are from before hydrogen was tethered to the anions in the melt. The channel's gap, which the barrier for electrons subtracts, is unchecked, as are the density, the permittivity and the bonds.", "properties": {}}, "caveats": ["The barriers rest on the dipoles of the film's faces, which the potential and the assumed amount of hydrogen set, and the standard errors leave that out. The potential feels no long-range field, and nothing keeps a film unpolarised. So a stack's barriers are for the film's middle, between faces whose own can differ by 2 eV. An insulator that is grown on a sheet may meet it quite differently, and its screening of the sheet's gap isn't included.", "A stack has a gap if r²SCAN gives it over 0.3 eV at its one k-point. The others are averaged in, and the mean is unsound if they are the majority.", "By our own rule, a cell is partly crystallised if its cations' strongest Bragg peak is over half a perfect crystal's. Glassy ones have 0.15 to 0.4 of it, and some lie between.", "The hybrid's gaps of these glasses can miss those of real films by about 2 eV either way. Silica's is 9.9 eV against a measured 8.9 (Afanas'ev and Stesmans, 2000).", "The quick quench leaves defects in some films, such as molecules of water, or silicon with under four anions."], "this_stack": {"electron_barrier_ev": 0.423, "hole_barrier_ev": 2.508, "r2scan_gap_at_one_k_point_ev": 1.702}, "mean_of_all_stacks": {"electron_barrier_ev": 0.2, "hole_barrier_ev": 2.732, "percent_with_a_gap": 100.0}, "partly_crystallised": false, "strongest_bragg_peak_of_the_cations": 0.338, "closest_pair_across_without_hydrogen": {"atoms": "Se–O", "angstrom": 2.77}, "hydrogens_on_no_anion": 0, "oxygens_with_two_or_more_hydrogens": 1, "quench_ps": 14.7, "structure_from_learned_potential": {"lattice_angstrom": [[11.46, 0.0, 0.0], [-5.73, 9.924, 0.0], [0.0, 0.0, 24.728]], "sites_fractional": [["Mo", 0.1689, 0.6755, 0.0653], ["Se", 0.8353, 0.3422, 0.998], ["Se", 0.8336, 0.3428, 0.1319], ["Mo", 0.3349, 0.0086, 0.0646], ["Se", 0.0034, 0.6765, 0.9981], ["Se", 0.0012, 0.6743, 0.1322], ["Mo", 0.1688, 0.176, 0.0655], ["Se", 0.8408, 0.8455, 0.9991], ["Se", 0.8339, 0.8407, 0.1308], ["Mo", 0.334, 0.508, 0.0651], ["Se", 0.0024, 0.1763, 0.9985], ["Se", 0.0017, 0.1759, 0.1324], ["Mo", 0.5015, 0.8423, 0.0648], ["Se", 0.1677, 0.5084, 0.9985], ["Se", 0.168, 0.5085, 0.1321], ["Mo", 0.5014, 0.3429, 0.0643], ["Se", 0.169, 0.0099, 0.9982], ["Se", 0.1699, 0.0099, 0.1325], ["Mo", 0.6685, 0.677, 0.0631], ["Se", 0.3338, 0.3416, 0.9979], ["Se", 0.3365, 0.3428, 0.1321], ["Mo", 0.8362, 0.01, 0.0653], ["Se", 0.4981, 0.6742, 0.9979], ["Se", 0.5028, 0.6758, 0.1312], ["Mo", 0.6684, 0.1757, 0.0649], ["Se", 0.3349, 0.8417, 0.9979], ["Se", 0.3356, 0.8429, 0.1318], ["Mo", 0.8353, 0.5096, 0.0645], ["Se", 0.5018, 0.1754, 0.9977], ["Se", 0.5012, 0.1761, 0.1309], ["Mo", 0.0045, 0.843, 0.0656], ["Se", 0.6688, 0.5092, 0.9968], ["Se", 0.6685, 0.5125, 0.1293], ["Mo", 0.0015, 0.3422, 0.0654], ["Se", 0.6691, 0.0087, 0.998], ["Se", 0.6682, 0.0091, 0.132], ["O", 0.6323, 0.7977, 0.3364], ["O", 0.851, 0.4257, 0.6865], ["O", 0.3547, 0.2414, 0.662], ["O", 0.0, 0.1393, 0.4819], ["Ti", 0.3203, 0.0163, 0.469], ["Ti", 0.4512, 0.0327, 0.3652], ["O", 0.8879, 0.8042, 0.8218], ["O", 0.8015, 0.1558, 0.389], ["Ti", 0.9722, 0.851, 0.7436], ["O", 0.1721, 0.2223, 0.3499], ["Ti", 0.553, 0.8355, 0.6576], ["O", 0.2465, 0.8611, 0.5121], ["Lu", 0.1086, 0.4155, 0.753], ["Ti", 0.8219, 0.5652, 0.3854], ["Ti", 0.6291, 0.8257, 0.5098], ["O", 0.1133, 0.97, 0.3156], ["Ti", 0.5587, 0.2256, 0.7725], ["O", 0.3194, 0.4208, 0.7436], ["Ti", 0.2785, 0.745, 0.7485], ["O", 0.4639, 0.4136, 0.5715], ["O", 0.0923, 0.7867, 0.7379], ["O", 0.4038, 0.1094, 0.8037], ["Ti", 0.2587, 0.1382, 0.3362], ["O", 0.7627, 0.7987, 0.7392], ["Ti", 0.797, 0.3032, 0.3551], ["Ti", 0.6206, 0.6281, 0.3363], ["O", 0.7719, 0.9514, 0.5474], ["O", 0.9421, 0.114, 0.6077], ["O", 0.5784, 0.5558, 0.2694], ["O", 0.0234, 0.6803, 0.637], ["Ti", 0.4319, 0.6072, 0.7609], ["O", 0.5279, 0.3674, 0.7651], ["O", 0.5614, 0.1911, 0.6989], ["Ti", 0.0467, 0.7461, 0.4633], ["O", 0.4525, 0.7685, 0.7231], ["O", 0.6991, 0.8973, 0.442], ["O", 0.2832, 0.606, 0.7897], ["Ti", 0.3088, 0.728, 0.5076], ["O", 0.7731, 0.1204, 0.7322], ["O", 0.5833, 0.21, 0.3672], ["O", 0.2789, 0.4588, 0.619], ["Ti", 0.8818, 0.1535, 0.5357], ["O", 0.0175, 0.6598, 0.3843], ["O", 0.1071, 0.9395, 0.4607], ["Ti", 0.1016, 0.0629, 0.5142], ["O", 0.6289, 0.4552, 0.6668], ["O", 0.7291, 0.2292, 0.2879], ["O", 0.2612, 0.8255, 0.8111], ["O", 0.3278, 0.5562, 0.5127], ["O", 0.6336, 0.5221, 0.3895], ["O", 0.7369, 0.9396, 0.6565], ["O", 0.6988, 0.2369, 0.8123], ["O", 0.9735, 0.9275, 0.6755], ["O", 0.3366, 0.1276, 0.3995], ["Ti", 0.803, 0.1534, 0.8025], ["Ti", 0.7044, 0.3346, 0.6483], ["Ti", 0.3602, 0.2395, 0.5863], ["O", 0.3369, 0.9117, 0.414], ["O", 0.9881, 0.3986, 0.3566], ["O", 0.2899, 0.1286, 0.5186], ["Ti", 0.4163, 0.0373, 0.6517], ["Ti", 0.1177, 0.5686, 0.3876], ["Ti", 0.7266, 0.814, 0.8093], ["O", 0.6402, 0.395, 0.4979], ["Ti", 0.6392, 0.2547, 0.5326], ["O", 0.0162, 0.3267, 0.5571], ["O", 0.7921, 0.4097, 0.4154], ["O", 0.0032, 0.9351, 0.5615], ["Ti", 0.143, 0.7783, 0.5859], ["Ti", 0.9332, 0.8978, 0.3173], ["O", 0.1812, 0.2085, 0.5754], ["O", 0.5554, 0.6639, 0.813], ["O", 0.86, 0.667, 0.4542], ["O", 0.6109, 0.6594, 0.5184], ["O", 0.7742, 0.7182, 0.6159], ["O", 0.4399, 0.5726, 0.3645], ["O", 0.9009, 0.0088, 0.3606], ["O", 0.8504, 0.6457, 0.7233], ["O", 0.7504, 0.197, 0.6252], ["O", 0.0247, 0.2933, 0.6788], ["O", 0.976, 0.2645, 0.8078], ["O", 0.8212, 0.7215, 0.3379], ["Ti", 0.8808, 0.9164, 0.6161], ["O", 0.4284, 0.2818, 0.3024], ["Ti", 0.4493, 0.3908, 0.7065], ["O", 0.8839, 0.9185, 0.2499], ["O", 0.747, 0.9763, 0.8258], ["O", 0.3634, 0.0248, 0.3004], ["O", 0.9949, 0.6978, 0.5342], ["Lu", 0.5284, 0.3219, 0.4263], ["Ti", 0.6263, 0.3131, 0.2819], ["O", 0.5345, 0.591, 0.7008], ["Ti", 0.9881, 0.6018, 0.7042], ["Ti", 0.4387, 0.7389, 0.3657], ["O", 0.2577, 0.9546, 0.6165], ["O", 0.4845, 0.8497, 0.5207], ["Ti", 0.3503, 0.5069, 0.4377], ["Ti", 0.418, 0.5483, 0.572], ["O", 0.1479, 0.6434, 0.4586], ["Ti", 0.2533, 0.9602, 0.7774], ["O", 0.7595, 0.1951, 0.5126], ["O", 0.4956, 0.9436, 0.6326], ["O", 0.2624, 0.6687, 0.3437], ["O", 0.7691, 0.4554, 0.3193], ["Lu", 0.7636, 0.5917, 0.5361], ["Ti", 0.1101, 0.3082, 0.6103], ["Lu", 0.0236, 0.2339, 0.3969], ["O", 0.1612, 0.6095, 0.7038], ["O", 0.6956, 0.7861, 0.8965], ["O", 0.6293, 0.3672, 0.2189], ["Ti", 0.7239, 0.9691, 0.3784], ["O", 0.2349, 0.6887, 0.5753], ["O", 0.1754, 0.4394, 0.419], ["O", 0.4142, 0.7117, 0.4356], ["O", 0.5052, 0.1891, 0.5915], ["O", 0.3436, 0.9374, 0.7174], ["O", 0.111, 0.995, 0.7778], ["O", 0.752, 0.4102, 0.5811], ["O", 0.5022, 0.1392, 0.4794], ["Ti", 0.7144, 0.6385, 0.6831], ["O", 0.3798, 0.376, 0.4477], ["Ti", 0.8405, 0.1435, 0.665], ["O", 0.9896, 0.5106, 0.7754], ["O", 0.5138, 0.7131, 0.6064], ["O", 0.5438, 0.9409, 0.3572], ["H", 0.2858, 0.9404, 0.2899], ["H", 0.4274, 0.3617, 0.2899], ["H", 0.6143, 0.5149, 0.2445], ["H", 0.791, 0.8861, 0.2409], ["H", 0.6868, 0.8609, 0.9095], ["H", 0.6107, 0.7059, 0.9044], ["H", 0.9483, 0.8528, 0.8511], ["H", 0.9057, 0.459, 0.7944]]}, "structure_after_r2scan": {"lattice_angstrom": [[11.46, 0.0, 0.0], [-5.73, 9.924, 0.0], [0.0, 0.0, 24.728]], "sites_fractional": [["Mo", 0.2275, 0.6641, 0.0638], ["Se", 0.8942, 0.3311, 0.9965], ["Se", 0.8937, 0.3324, 0.1311], ["Mo", 0.395, 0.9987, 0.0639], ["Se", 0.0622, 0.6654, 0.9964], ["Se", 0.0608, 0.6637, 0.1312], ["Mo", 0.2269, 0.1642, 0.0641], ["Se", 0.898, 0.8323, 0.9969], ["Se", 0.8938, 0.8299, 0.1305], ["Mo", 0.3914, 0.4954, 0.0639], ["Se", 0.0609, 0.1648, 0.9967], ["Se", 0.0601, 0.1641, 0.1315], ["Mo", 0.5595, 0.8302, 0.0636], ["Se", 0.2259, 0.4966, 0.9966], ["Se", 0.2267, 0.4974, 0.1314], ["Mo", 0.5608, 0.332, 0.0635], ["Se", 0.2282, 0.9986, 0.9968], ["Se", 0.2285, 0.9983, 0.1315], ["Mo", 0.7278, 0.6645, 0.0625], ["Se", 0.3926, 0.3299, 0.9967], ["Se", 0.3935, 0.3305, 0.1308], ["Mo", 0.8948, 0.998, 0.064], ["Se", 0.5566, 0.6602, 0.9967], ["Se", 0.5606, 0.6633, 0.1304], ["Mo", 0.7269, 0.166, 0.064], ["Se", 0.3936, 0.8315, 0.9965], ["Se", 0.3942, 0.8311, 0.131], ["Mo", 0.8947, 0.4987, 0.063], ["Se", 0.5606, 0.1649, 0.9963], ["Se", 0.5608, 0.1666, 0.1313], ["Mo", 0.0624, 0.8314, 0.0642], ["Se", 0.7277, 0.4976, 0.9955], ["Se", 0.7291, 0.4996, 0.1294], ["Mo", 0.0601, 0.3308, 0.064], ["Se", 0.7274, 0.9993, 0.9977], ["Se", 0.7267, 0.998, 0.1307], ["O", 0.6105, 0.797, 0.3378], ["O", 0.836, 0.4291, 0.6863], ["O", 0.3401, 0.2479, 0.6618], ["O", 0.9809, 0.1435, 0.4827], ["Ti", 0.3017, 0.0181, 0.4686], ["Ti", 0.4287, 0.0312, 0.3637], ["O", 0.8806, 0.8063, 0.8198], ["O", 0.7774, 0.1563, 0.3872], ["Ti", 0.9621, 0.8543, 0.744], ["O", 0.1496, 0.2241, 0.3524], ["Ti", 0.5402, 0.8392, 0.6586], ["O", 0.2276, 0.8615, 0.5114], ["Lu", 0.0997, 0.419, 0.753], ["Ti", 0.8021, 0.5658, 0.3863], ["Ti", 0.6135, 0.8305, 0.5109], ["O", 0.0901, 0.9716, 0.3177], ["Ti", 0.549, 0.2331, 0.7714], ["O", 0.3083, 0.428, 0.7435], ["Ti", 0.2633, 0.7468, 0.7494], ["O", 0.4495, 0.4186, 0.5718], ["O", 0.0824, 0.7879, 0.7391], ["O", 0.3949, 0.1152, 0.8026], ["Ti", 0.2341, 0.1385, 0.3383], ["O", 0.753, 0.8045, 0.7402], ["Ti", 0.7746, 0.305, 0.3529], ["Ti", 0.6011, 0.6288, 0.3374], ["O", 0.7556, 0.9574, 0.5486], ["O", 0.9291, 0.1179, 0.6089], ["O", 0.5627, 0.561, 0.2706], ["O", 0.0099, 0.684, 0.6377], ["Ti", 0.4208, 0.6134, 0.7624], ["O", 0.5165, 0.3744, 0.765], ["O", 0.5476, 0.197, 0.6977], ["Ti", 0.0283, 0.7468, 0.4635], ["O", 0.4392, 0.7717, 0.7241], ["O", 0.6778, 0.9006, 0.4426], ["O", 0.2698, 0.6102, 0.7907], ["Ti", 0.2902, 0.7295, 0.5066], ["O", 0.7467, 0.1187, 0.7313], ["O", 0.5598, 0.2082, 0.3664], ["O", 0.2639, 0.4626, 0.6199], ["Ti", 0.8639, 0.1574, 0.5372], ["O", 0.9972, 0.6598, 0.3847], ["O", 0.0876, 0.9402, 0.4611], ["Ti", 0.0851, 0.0668, 0.5136], ["O", 0.6167, 0.4615, 0.6665], ["O", 0.7035, 0.2324, 0.286], ["O", 0.2535, 0.833, 0.8115], ["O", 0.3111, 0.5584, 0.5128], ["O", 0.6143, 0.5254, 0.3916], ["O", 0.7241, 0.9427, 0.657], ["O", 0.689, 0.2463, 0.8111], ["O", 0.9603, 0.9286, 0.6754], ["O", 0.3133, 0.1266, 0.4012], ["Ti", 0.787, 0.1561, 0.8013], ["Ti", 0.6906, 0.3385, 0.6474], ["Ti", 0.3429, 0.2438, 0.5864], ["O", 0.3178, 0.9121, 0.4142], ["O", 0.966, 0.3988, 0.3562], ["O", 0.2718, 0.128, 0.5198], ["Ti", 0.4035, 0.0402, 0.6507], ["Ti", 0.0966, 0.5675, 0.3874], ["Ti", 0.7171, 0.8184, 0.8107], ["O", 0.6172, 0.3956, 0.4974], ["Ti", 0.6195, 0.2565, 0.5314], ["O", 0.9995, 0.3317, 0.5587], ["O", 0.7682, 0.4068, 0.415], ["O", 0.9893, 0.9405, 0.5617], ["Ti", 0.1263, 0.7803, 0.5852], ["Ti", 0.9092, 0.8971, 0.3172], ["O", 0.1663, 0.2156, 0.5739], ["O", 0.5458, 0.6719, 0.8146], ["O", 0.8398, 0.6649, 0.455], ["O", 0.5948, 0.6642, 0.5193], ["O", 0.7599, 0.7228, 0.6158], ["O", 0.417, 0.5703, 0.3648], ["O", 0.8777, 0.0089, 0.3611], ["O", 0.84, 0.6504, 0.7227], ["O", 0.738, 0.201, 0.6247], ["O", 0.009, 0.297, 0.6796], ["O", 0.9606, 0.2635, 0.8045], ["O", 0.8022, 0.7231, 0.3403], ["Ti", 0.8676, 0.9202, 0.6166], ["O", 0.4085, 0.2909, 0.3109], ["Ti", 0.4385, 0.3976, 0.7062], ["O", 0.8565, 0.9094, 0.2498], ["O", 0.735, 0.9808, 0.8245], ["O", 0.3407, 0.0302, 0.2997], ["O", 0.9762, 0.7013, 0.5348], ["Lu", 0.5078, 0.3229, 0.4249], ["Ti", 0.5981, 0.3152, 0.2832], ["O", 0.5239, 0.5977, 0.7022], ["Ti", 0.9764, 0.6041, 0.7044], ["Ti", 0.4156, 0.736, 0.3648], ["O", 0.2448, 0.9562, 0.6158], ["O", 0.4659, 0.8494, 0.5208], ["Ti", 0.3288, 0.5066, 0.4376], ["Ti", 0.4015, 0.5518, 0.5722], ["O", 0.1259, 0.6434, 0.4591], ["Ti", 0.2449, 0.9662, 0.7767], ["O", 0.743, 0.1989, 0.5125], ["O", 0.4856, 0.9489, 0.6322], ["O", 0.2392, 0.6667, 0.3429], ["O", 0.7443, 0.456, 0.3198], ["Lu", 0.7435, 0.5918, 0.5358], ["Ti", 0.0942, 0.3121, 0.6109], ["Lu", 0.9983, 0.234, 0.3975], ["O", 0.1491, 0.6111, 0.7034], ["O", 0.7271, 0.8148, 0.8973], ["O", 0.5881, 0.3737, 0.2227], ["Ti", 0.7014, 0.9694, 0.378], ["O", 0.2156, 0.6887, 0.5746], ["O", 0.1528, 0.4398, 0.4198], ["O", 0.3893, 0.7118, 0.4348], ["O", 0.4895, 0.1929, 0.5915], ["O", 0.333, 0.9414, 0.7167], ["O", 0.1037, 0.002, 0.7745], ["O", 0.7358, 0.4122, 0.5799], ["O", 0.4838, 0.1395, 0.4794], ["Ti", 0.7036, 0.6453, 0.6835], ["O", 0.3599, 0.3769, 0.4491], ["Ti", 0.8258, 0.1471, 0.6661], ["O", 0.9792, 0.5137, 0.7755], ["O", 0.4979, 0.7161, 0.6076], ["O", 0.5196, 0.9385, 0.3557], ["H", 0.2672, 0.9494, 0.2844], ["H", 0.4035, 0.3675, 0.2974], ["H", 0.5804, 0.5019, 0.2465], ["H", 0.7656, 0.857, 0.2363], ["H", 0.7446, 0.9042, 0.9071], ["H", 0.6558, 0.7529, 0.9234], ["H", 0.9335, 0.8396, 0.8521], ["H", 0.8962, 0.4648, 0.7956]]}, "definitions": "The barrier for holes is the channel's valence edge less the insulator's, and that for electrons is the insulator's conduction edge less the channel's. By our own rule, the glass's valence edge passes over one filled level for every 20 anions, which in oxides usually puts it 0.2 to 0.7 eV under the highest, and with nitrogen can put it further. Its conduction edge passes over up to as many empty levels that are spread over fewer than ten atoms.", "run_times": ["r²SCAN and HSE06 on the channel in our DFT code, 2 runs (3 to 12 atoms): 10 to 58 s each on 16 vCPUs (AMD EPYC).", "melt, quench and vibrations of the glass with PET-MAD, 6 runs (106 atoms): 2,123 to 3,692 s each on 4 vCPUs (AMD EPYC).", "r²SCAN relaxation of the glass in our DFT code, 6 runs (106 atoms): 221 to 497 s each on 16 vCPUs (AMD EPYC).", "levels of the glass in our DFT code, once with HSE06 and twice with dielectric-dependent PBE0, 6 runs (106 atoms): 310 to 651 s each on 16 vCPUs (AMD EPYC, Intel Xeon).", "melt and quench of the film with PET-MAD, 16 runs (133 atoms): 1,618 to 2,297 s each on 4 vCPUs (AMD EPYC).", "relaxation of the sheet on the film with PET-MAD and D3, 16 runs (169 atoms): 446 to 857 s each on 4 vCPUs (AMD EPYC).", "r²SCAN+rVV10 relaxation of the stack in our DFT code, 15 runs (169 atoms): 89 to 250 s each on 16 vCPUs (AMD EPYC).", "r²SCAN+rVV10 relaxation of the stack in our DFT code, with no result as it stopped with an error, 2 runs: 233 to 266 s each on 16 vCPUs (AMD EPYC, Intel Xeon)."]}